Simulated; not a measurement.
{"film": "amorphous In–Ga–Zn oxide (In:Ga:Zn = 5:1:3)", "defect": "one or two trapped holes", "series": "Trapped holes in amorphous In–Ga–Zn oxide (In:Ga:Zn = 5:1:3), from site to site", "method": "Plane-wave PAW DFT in our DFT code, at the one k-point (¼, ¼, ¼) and at the film's own fixed lattice. r²SCAN found the structures, with the middle of a smooth cutoff at 330 eV in the searches and then at 540 eV. HSE06, DD-PBE0 and HISS are single points at those structures, at 510 eV. DD-PBE0 has 1/ε∞ = 0.255 of exact exchange, by the film's calculated ε∞, and HISS is a double range-separated hybrid. An even number of electrons was relaxed without spin, and then tested for a lower magnetic state in r²SCAN, but not in the hybrids. \"HSE06, relaxed\" is no single point, but has each structure converged again in HSE06. At each charge DFT relaxed starting structures about the site. Where a first round of those gave a form of the wanted sort, with an even number of electrons, a learned potential proposed more. The lowest form of that sort was taken, which needn't be the lowest in the cell. Where hops were searched, it then settled, step by step, into any lower minimum that it reaches with its charge kept, either over less than 0.2 eV or, if that minimum is no hop away, by a way no higher than its lowest hop. The film wasn't annealed about it. No atom comes or goes, and charge 0 is the perfect film. At +2 two O are bonded, as a peroxide. The first starts lay within about 3.5 Å of the chosen O, and were followed wherever they relaxed to. At +1 one hole is trapped, within 4.2 Å of the chosen O, and may lie on other atoms. A single hole counts as trapped if two atoms have at least 0.45 of its spin in r²SCAN, by Hirshfeld's moments. r²SCAN tends to spread a hole, and to distort the film too little about it. It may find none where a hybrid would, and the hybrids' single points may bind one too weakly. That, or a missed form, would make the correlation energy U too low. So a hole was also relaxed in HSE06 directly, with the metals pushed back from one O near the defect, and the spin set there. It began from r²SCAN's lowest minimum, or from the form with no hole, and r²SCAN's starts may include its result. In \"HSE06, relaxed\", levels and comparisons between sites take the lower of the two forms, unless that hole went over 4.2 Å away. Where it's over 0.1 eV the lower, those comparisons leave out the other methods' values that involve this charge, as a film's means always do. They leave out those values in every method where HSE06's hole didn't stay at the defect, and r²SCAN's lies over 0.2 eV above one that spread or went elsewhere. A formation energy has the Fermi level at the same method's conduction edge and has Kumagai and Oba's correction for a charge's images. A level (q/q′) is the Fermi level at which those charges' lowest forms tie. Unless they say otherwise, levels are counted from the same method's conduction edge in the perfect cell, with its atoms at rest, so a positive one is in the band. The valence edge is that cell's highest filled level, and a level under it means that the holes would rather be in the band. Two charges' forms may lie at different places, and what is calculated from both then includes the energy of that move. The edges are from a 2×2×2 mesh through Γ. Electrons that spread over more than a quarter of the atoms are the band's, and give no value. Atoms' charges and spins, lengths and harmonic wavenumbers are r²SCAN's, the last with all but the defect's own atoms held. A free energy adds the ideal gases, those atoms' modes and an O₂'s spin states, less the chosen O's three modes for each O of the film that those atoms include or replace, and no other change in the film's vibrations or edges. To see whether the glass itself had relaxed, each of r²SCAN's forms was undone and relaxed, which can miss a gain. A form one hop away wasn't, and may include one. It's the end of a hop that was recorded, and others may end lower. In, Ga and Zn count as bonded to O, F or N within 2.65, 2.35 and 2.5 Å, and to Cl within 0.35 more. Two anions are bonded within 2.1 Å, or 2.3 with Cl. A metal's count of O leaves out an added O₂. Its bond to O is broken or made if it passes that length by 0.15 Å on both sides. Coordinates are in Å from the middle of the defect's anions, or from the O that has most of a lone hole, as are a form's distances to the chosen site and to other forms. The film's change leaves out any atom that is added or taken out, with its bonds.", "film's_making": "The film is modelled by 6 cubic, periodic and stoichiometric cells of 168 atoms, with no surface and no hydrogen of their own. A learned potential cooled each from a melt, at 10 K/ps from 1,900 to 700 K, at no pressure. 2 more of this film's cells were dropped for beginning to crystallise. r²SCAN relaxed the cells to zero pressure, though a cube keeps a shear stress of about 1 GPa, and aged them: it put a vacancy (neutral, and +2) or a proton at each O, or a hydride beside each metal atom, relaxed, undid that and relaxed again, and kept any form that was over 0.04 eV lower with no O–O or metal–metal bond. A wider search can still find lower ones. A sputtered or ALD film isn't made so, and its structure may differ.", "known_errors": "At 30 sites of ten such defects in three compositions, r²SCAN's search was repeated with up to twice the starts and other random shakes. Of their 55 forms, 51 kept their energy within 0.05 eV. The other four differed by 0.3 to 0.5 eV (20 to 35% of r²SCAN's mean gap), two each way, so a search can miss a lower form. In cells four times as large, relaxed again in r²SCAN at the lower cutoff and with no new search, 55 formation energies moved by 0.13 eV, and 39 levels by 0.12 (root mean squares; both about 9% of that gap). Those of charged added O, of two holes and of two trapped electrons moved by up to 0.5. One lone hole spread further there. At the same structures, 16 r²SCAN levels differed in VASP by 0.04 eV, and 47 formation energies by 0.08 (root mean squares; 3 and 6% of that gap). From each method's conduction edge, 27 two-electron levels of added O, and of N, F or Cl in an O's place, lay on average 0.60 eV higher in r²SCAN than in the RPA with G₀W₀'s edge, and 0.42 higher in HSE06 (20 and 14% of G₀W₀'s gap). DD-PBE0's and HISS's differed from the RPA's by 2 and 4% of it (root mean squares).", "lab_check": "No energy or level of this defect in an amorphous film was compared with a measurement, so those and their trends with composition are unchecked. We found no sound measured energy of a peroxide of In, Ga or Zn. In crystals, the enthalpies of making Li₂O₂, SrO₂ and BaO₂ from their metals' oxides and O₂ were compared with measured ones, at 298 K and with r²SCAN's harmonic modes. HSE06's were too high by 0.29 eV for each added O (a root mean square; 49% of their size), which misses our bar of 0.2 eV, DD-PBE0's by 49%, HISS's by 41% and r²SCAN's by 27%. HSE06's changes between metals were off by 17% of the measured changes, within our bar of 50%. In crystalline β-Ga₂O₃ a spin resonance is put down to a hole that traps itself on one O, though that is disputed. r²SCAN's search found none there, which is a miss. HSE06's direct relaxation was added after that, and so doesn't count, but traps one, with its level 0.14 eV (3% of the gap) over the valence edge. HSE06's gap of amorphous InGaZnO₄ is 21% under measured ones, and DD-PBE0's and HISS's are 8 to 9% over.", "cell": {"atoms": "In40 Ga8 Zn24 O96", "side_Å": 13.02, "film's_density_g/cm³": 6.31}, "site": "cell 4, site 125, an O that was chosen for having the largest share of its cell's highest filled level in r²SCAN, though its defect then led to a lower form of the cell", "that_O_in_the_perfect_film": {"its_metals_(and_how_many_O_each_has)": "Zn at 1.89 Å (4 O), In at 2.07 Å (5 O), In at 2.24 Å (5 O), In at 2.24 Å (6 O)", "Bader_charge_e": -1.29, "electron's_potential_energy_over_the_mean_at_O_eV": -0.22, "atoms_within_3.5_Å_of_it_xyz": "O 0.00 0.00 0.00; Zn 0.17 -1.52 -1.11; In -0.38 1.99 -0.42; In 2.15 -0.16 0.60; In -0.65 -0.43 2.10; O -1.05 1.81 1.69; O 2.14 -1.72 -0.69; O 1.37 -0.08 2.50; O 2.35 1.57 -0.62; O 0.03 -2.59 1.84; O -2.56 -1.24 1.44; O 0.28 2.09 -2.54; O -0.73 -3.20 -0.77; O -0.03 -1.64 -3.07"}, "cell's_gap_eV": {"r²SCAN": 0.86, "HSE06": 1.92, "DD-PBE0": 2.66, "HISS": 2.81, "HSE06, relaxed": 2.07}, "calculated_static_permittivity_in_the_correction": 14.3, "charges": [{"charge": "+2", "starting_structures": "48, of which 8 shared their charge with a band, or had no bond to hold it", "it_is": "a peroxide ion", "bonds": ["O–O at 1.483 Å"], "its_anions": [{"atom": "O", "its_metals_(and_how_many_O_each_has)": "In at 2.13 Å (6 O), In at 2.35 Å (6 O), In at 2.49 Å (6 O), In at 2.59 Å (7 O)", "Bader_charge_e": -0.74}, {"atom": "O", "its_metals_(and_how_many_O_each_has)": "In at 2.21 Å (7 O), In at 2.29 Å (6 O), In at 2.34 Å (6 O)", "Bader_charge_e": -0.7}], "from_the_chosen_site_Å": 5.89, "film's_change": {"furthest_move": "O by 2.98 Å", "move_over_0.5_Å": "8 O, 1 Zn and 2 Ga", "bonds_broken": "7 In–O, 1 Ga–O and 3 Zn–O", "bonds_made": "7 In–O, 1 Ga–O and 3 Zn–O"}, "atoms_within_3.5_Å_xyz": "O 0.10 -0.70 -0.23; O -0.10 0.70 0.23; In -2.26 0.25 0.29; In 2.16 -0.86 -0.73; In 0.00 1.69 -1.89; O 2.02 1.06 -1.49; In 0.07 1.30 2.43; In -0.14 -2.53 1.23; O 0.38 -0.92 2.70; In -0.66 -1.72 -2.36; O -2.15 1.67 -1.26; O -2.52 -1.21 -1.34; O -2.12 -1.85 1.39; O 1.92 -2.43 0.83; O -2.01 1.35 2.12; O -0.90 0.23 -3.23; O 1.45 -1.80 -2.55; O -0.60 -3.30 -0.79; O 3.20 0.21 1.39", "its_own_atoms'_wavenumbers_cm⁻¹": [892, 447, 396, 374, 302, 214], "formation_energy_eV": {"r²SCAN": 2.11, "HSE06": 2.34, "DD-PBE0": 2.99, "HISS": 3.24, "HSE06, relaxed": 2.5}, "of_which_the_images'_correction_in_r²SCAN_eV": 0.34}, {"charge": "+1", "starting_structures": "12, of which 1 trapped their charge on other atoms", "atoms_with_at_least_0.1_of_the_hole's_spin": [{"atom": "O", "its_metals_(and_how_many_O_each_has)": "Zn at 1.89 Å (5 O), In at 2.23 Å (6 O), In at 2.24 Å (5 O)", "Bader_charge_e": -1.12, "spin": 0.29}, {"atom": "O", "its_metals_(and_how_many_O_each_has)": "Zn at 1.84 Å (5 O), Zn at 1.88 Å (4 O), In at 2.31 Å (6 O)", "Bader_charge_e": -1.17, "spin": 0.21, "from_the_first_Å": 3.61}, {"atom": "Zn", "Bader_charge_e": 1.4, "spin": 0.13, "from_the_first_Å": 1.89}, {"atom": "O", "its_metals_(and_how_many_O_each_has)": "Zn at 1.96 Å (4 O), In at 2.15 Å (5 O), In at 2.15 Å (6 O), Zn at 2.22 Å (5 O)", "Bader_charge_e": -1.23, "spin": 0.1, "from_the_first_Å": 2.61}], "from_the_chosen_site_Å": 2.98, "film's_change": {"furthest_move": "Ga by 0.46 Å", "bonds_broken": "1 Ga–O"}, "atoms_within_3.5_Å_xyz": "O 0.00 0.00 0.00; Zn -1.73 -0.58 -0.46; In -0.58 2.12 0.41; In 1.01 -1.50 -1.31; O -0.68 -0.75 -2.40; O 2.52 -0.99 0.05; Ga 1.90 -0.91 1.79; O -2.49 1.26 -0.27; O -2.22 -0.73 1.75; Zn 0.24 0.95 -2.75; O 1.45 2.45 0.84; O 1.04 0.38 2.80; O 0.09 2.51 -1.70; O 0.80 -2.37 2.14; O 2.20 0.74 -2.34; In 2.23 2.32 -1.05; Zn -0.88 -1.60 2.87; O 0.13 -3.35 -0.74", "formation_energy_eV": {"r²SCAN": 0.89, "HSE06": 1.51, "DD-PBE0": 1.87, "HISS": 2.07, "HSE06, relaxed": 1.36}, "of_which_the_images'_correction_in_r²SCAN_eV": 0.1, "the_hole_as_it_relaxed_in_HSE06_directly,_with_that_method's_lengths_and_spins": {"atoms_with_at_least_0.1_of_the_hole's_spin": [{"atom": "O", "its_metals_(and_how_many_O_each_has)": "Zn at 1.99 Å (5 O), In at 2.30 Å (5 O), In at 2.32 Å (6 O)", "spin": 0.77}, {"atom": "O", "its_metals_(and_how_many_O_each_has)": "Zn at 1.95 Å (4 O), In at 2.13 Å (5 O), In at 2.17 Å (5 O), Zn at 2.30 Å (5 O)", "spin": 0.13, "from_the_first_Å": 2.43}], "from_the_chosen_site_Å": 2.88, "from_the_other_charges'_forms_Å": {"+2": 8.2}, "film's_change": {"furthest_move": "Ga by 0.54 Å", "move_over_0.5_Å": "1 Ga", "bonds_broken": "1 Ga–O"}, "formation_energy_eV": {"HSE06, relaxed": 1.36}}}], "between_the_charges'_forms_in_r²SCAN_Å": {"+2 and +1": 8.1}, "levels_from_the_conduction_edge_eV": {"(+2/0)": {"r²SCAN": -1.06, "HSE06": -1.17, "DD-PBE0": -1.5, "HISS": -1.62, "HSE06, relaxed": -1.25}, "(+2/+1)": {"r²SCAN": -1.22, "HSE06": -0.82, "DD-PBE0": -1.13, "HISS": -1.17, "HSE06, relaxed": -1.14}, "(+1/0)": {"r²SCAN": -0.89, "HSE06": -1.51, "DD-PBE0": -1.87, "HISS": -2.07, "HSE06, relaxed": -1.36}}, "those_levels_over_the_valence_edge_eV": {"(+2/0)": {"r²SCAN": -0.2, "HSE06": 0.75, "DD-PBE0": 1.17, "HISS": 1.19, "HSE06, relaxed": 0.82}, "(+2/+1)": {"r²SCAN": -0.36, "HSE06": 1.1, "DD-PBE0": 1.53, "HISS": 1.64, "HSE06, relaxed": 0.93}, "(+1/0)": {"r²SCAN": -0.03, "HSE06": 0.41, "DD-PBE0": 0.8, "HISS": 0.74, "HSE06, relaxed": 0.71}}, "correlation_energy_U,_the_second_electron's_level_less_the_first's_eV": {"r²SCAN": 0.33, "HSE06": -0.69, "DD-PBE0": -0.74, "HISS": -0.9, "HSE06, relaxed": -0.22}, "notes": ["Adding this defect and undoing it lowered the cell by 0.24 eV in r²SCAN, so the search began again from the lower cell, in which the chosen O may have moved, and all values are counted from that.", "At charge +2, a lower form was kept from the search before that. Its film's change may include the difference between the two cells.", "In r²SCAN the level (+2/0) is under the valence edge, so that charge's holes would rather be in the band.", "In r²SCAN the level (+2/+1) is under the valence edge, so that charge's holes would rather be in the band.", "In r²SCAN the level (+1/0) is under the valence edge, so that charge's holes would rather be in the band.", "HSE06's relaxation of the perfect film moved an atom by 0.6 Å, so its formation energies may include a change of the film's own."], "note_on_the_runs": "A run of rough relaxations has up to four, with the time of all and the steps of the longest.", "run_times": ["rough r²SCAN relaxations of a search, in our DFT code, 55 runs (168 atoms): 149 to 1,870 s each on 4 vCPUs (AMD EPYC, Intel Xeon).", "relaxations with a learned potential, and not DFT, 2 runs (168 atoms): 5 to 7 s each on one shared H100.", "r²SCAN relaxation and single point, in our DFT code, 3 runs (168 atoms): 179 to 804 s each on 8 vCPUs (AMD EPYC, Intel Xeon).", "single points in HSE06, DD-PBE0, HISS, with the search for lower states, in our DFT code, 3 runs (168 atoms): 51 to 196 s each on one H100.", "HSE06 relaxation and single point, in our DFT code, 4 runs (168 atoms): 21 to 81 s each on one H100.", "r²SCAN force constants by finite differences, in our DFT code, 2 runs (168 atoms): 344 to 493 s each on 8 vCPUs (Intel Xeon).", "r²SCAN relaxation and single point, in our DFT code (168 atoms): 15 s on one H200.", "rough r²SCAN relaxations of a search, in our DFT code (168 atoms): 12 s on one H200.", "single points in r²SCAN, HSE06, DD-PBE0, HISS, with the search for lower states, in our DFT code (168 atoms): 163 s on one H100.", "single points in HSE06, with the search for lower states, in our DFT code (168 atoms): 42 s on one H100."]}